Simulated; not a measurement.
{"formula": "Cs2Bi2PuS6", "space_group": "C2/m", "property": "magnetic ordering temperature, exchange couplings and magnons", "method": {"name": "r²SCAN+rVV10 fit to collinear orders' energies, with a classical Monte Carlo", "program": "The DFT code and UppASD 6.0.2", "known_error": "Our tests had too few crystals with such spins to give its error."}, "notes": ["These values belong to the calculated collinear order, which may well not be the real one, and another order would have others.", "The couplings are from the energies of collinear orders, with the relaxed crystal held. 10 runs were made, in cells of up to 22 atoms. The k-meshes have 24 to 32 points.", "The Curie–Weiss temperature is much rougher than an ordering temperature, and can have the wrong sign where couplings compete.", "With the same couplings, quantum spins S would have mean-field and Curie–Weiss temperatures (S + 1)/S times as large as these classical ones.", "The remaining notes are on the crystal's structure and ground state.", "A partly filled 5f shell has several states in r²SCAN, and a calculation can end in one that is up to 0.1 eV per atom above the lowest, with another gap and another ranking of the magnetic orders.", "r²SCAN puts the filled 5f levels of plutonium too high and the empty ones too low, so the real gap may be much wider than r²SCAN's.", "r²SCAN+rVV10 can choose the wrong magnetic order, or give one to a crystal that really has none."], "caution": "Some of these results are doubtful; see the notes after them.", "structure": {"cell": {"a": 7.026, "b": 12.159, "c": 8.56, "beta": 106.59}, "sites": [["Cs", "4g", 0, 0.1704, 0], ["Bi", "4h", 0, 0.3326, 0.5], ["Pu", "2c", 0, 0, 0.5], ["S", "4i", 0.2545, 0, 0.3158], ["S", "8j", 0.2246, 0.1602, 0.685]], "relaxed_in": "r²SCAN+rVV10", "starting_structure": "a calculated one from the Alexandria database"}, "values": {"neel_temperature_K": null}, "ground_state": {"method": "r²SCAN+rVV10", "program": "dft", "energy_above_hull_meV_per_atom": 2, "magnetic_order": "antiferromagnetic"}, "notes_on_the_results": {"notes": ["Because of the f moments of Pu, none of the figures below is given as a value.", "They are fitted to E = −Σ J e·e over pairs of unit vectors, so a positive J favours parallel spins. There are 4 couplings, out to 9.4 Å, which take in those of longer bonds. Of the couplings, 2 are too small to tell from none, and taken as none. The fit misses the energies by 0.04 meV per spin, where those energies span 1.1 meV per spin. So large a misfit could hide weak couplings that matter, so the results are rough. The spins are Pu 4.0 μB, by the orders' net moments. Spin–orbit coupling is left out, and the functional describes the f moments of Pu badly, so what follows may be far from the truth.", "The chief couplings in meV, each with the first atom's number of such neighbours and how their spins lie: Pu–Pu −0.26 (4 at 7.02 Å, opposed), −0.23 (2 at 7.02 Å, parallel).", "All of one atom's couplings add up to: Pu +0.59 meV. In such a sum each counts as positive where it favours this order. In the model, parallel spins lie 1.1 meV per spin above this order, with the structure held.", "Cooled in UppASD, the model ends in a spiral or canted state, 0.09 meV per spin below this order. That gain is 22.3% of the cooled state's energy. In that state the Pu–Pu pairs at 7.02 Å that are parallel in this order have a mean cosine of −0.35, and the Pu–Pu pairs at 7.02 Å that are opposed in this order have a mean cosine of −0.57.", "In a classical Monte Carlo (UppASD) the cooled state orders at 0.91 K, against 2.9 K in mean field. That state isn't the collinear order that was calculated. In one direction its order has next to no stiffness, since its layers or chains are hardly coupled or since couplings cancel, and a lone layer or chain of such spins never quite orders. So the Monte Carlo's figure is only an estimate: the temperature at which the order spreads across the finite sample that was simulated, or across one of its layers. Whether and where the real crystal orders would depend on its anisotropy and on quantum fluctuations, which are left out. The Curie–Weiss temperature is −5.9 K for these classical spins.", "The remaining notes are on the crystal's structure and ground state.", "The ground state's moments on plutonium are the spins alone, without the orbital moments that spin–orbit coupling brings. The real moments on plutonium, and their order, may be quite different, or they may vanish.", "The spins lie 7.0 Å or more apart and hardly couple, so they would be paramagnetic at all but the lowest temperatures."]}, "run_times": {"this_property": ["r²SCAN+rVV10 single point, 10 runs (22 atoms, spin-polarised): from 20 s to 2.5 min (both of those: 24 k-points) on 16 vCPUs, summing to 9.3 min.", "UppASD, classical Heisenberg Monte Carlo temperature scan with the model's ground state (2 spins and 6 couplings per cell, supercells of some thousands of spins): 53 s on 16 vCPUs (AMD EPYC).", "Together these used 2.7 vCPU-hours."]}}